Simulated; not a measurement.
{"formula": "Na2CeS3", "space_group": "C2/m", "property": "Bader charges", "method": {"name": "r²SCAN, with Bader's analysis of the density", "program": "our DFT code", "known_error": "In our tests on over 100 crystals, our DFT code's and VASP's mean charges of an element differed by 0.01 e in the median, and by about 0.3 e at most, in perchlorates, where our DFT code's match a calculation with all the electrons."}, "notes": ["A Bader charge is not an oxidation state: in a salt it's usually smaller, and in an alloy it also counts how the atoms share the space.", "Our own script averages the atoms' charges, and gives any maximum of the density on a bond between two like atoms of a non-metal or metalloid to those atoms.", "The remaining notes are on the crystal's structure and ground state.", "r²SCAN leaves the 4f electron of trivalent Ce at the Fermi level, which can make an insulator a metal. A partly filled 4f shell has several states in r²SCAN, and a calculation can end in one that is up to 0.1 eV per atom above the lowest.", "The gap in r²SCAN is typically 20 to 30% too narrow, by our tests."], "caution": "The crystal's structure or ground state is in some doubt; see the notes after the results.", "structure": {"cell": {"a": 7.043, "b": 12.189, "c": 6.96, "beta": 109.84}, "sites": [["Na", "2a", 0, 0, 0], ["Na", "2d", 0, 0.5, 0.5], ["Na", "4g", 0, 0.3399, 0], ["Ce", "4h", 0, 0.1673, 0.5], ["S", "4i", 0.2239, 0, 0.7322], ["S", "8j", 0.2454, 0.1772, 0.2699]], "relaxed_in": "r²SCAN", "starting_structure": "a calculated one, made by putting other elements into a structure from the Materials Project or the Crystallography Open Database and relaxing it with the learned potential PET-OMat"}, "values": {"mean_charges_e": {"Na": 0.87, "Ce": 1.97, "S": -1.23}, "mean_basin_volumes_Å3": {"Na": 9.5, "Ce": 18.4, "S": 34.4}}, "ground_state": {"method": "r²SCAN", "program": "our DFT code", "energy_above_hull_meV_per_atom": 0, "magnetic_order": "none"}, "notes_on_the_results": {"notes": ["The remaining notes are on the crystal's structure and ground state.", "Its Ce comes out tetravalent, with no moment, which is doubtful in a compound without N, O, F or Cl: in our tests Ce was trivalent in all 30 such compounds that had a gap and a measured structure, though most of their formulas ask for that. So the real crystal, if it exists, may have moments on Ce, and then a narrower gap or none, whatever the method's usual error."]}, "run_times": {"this_property": ["Our DFT code, r²SCAN single point with Bader charges (12 atoms, 135 k-points): 74 s on 4 vCPUs (Intel Xeon)."]}}